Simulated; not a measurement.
{"material": "amorphous SiO₂/largely crystalline HfO₂ with an oxide layer of Rb, at 10.9×10¹⁴ cations/cm²", "family": "thinner and thicker dipole layers between amorphous silica and largely crystalline hafnia", "design": {"dopant": "Rb", "codopant": null, "share": 50, "cations": 12}, "added_cations_1e14_per_cm2": {"Rb": 10.88}, "method": "Learned potentials made this structure. NEP89 quenched the two films, and PET-MAD relaxed them, and then, with every mass set to 25 u, melted the middle of the stack at 5000 K, held it at 3200 K for 4.5 ps, cooled it to 1400 K in 9 ps and then to 100 K, and relaxed it. r²SCAN at 500 eV (PAW, Γ point, dipole correction) then relaxed it for up to 12 steps, towards 0.12 eV/Å. Atoms tagged 0 stayed where the potentials put them, and those tagged 2 moved as one body. The undoped stacks' and crystalline oxides' values were calculated beforehand in the DFT code, with the same PAW files. A threshold shift is the vacuum step of a blank, which is the same stack with a layer of HfO₂, less this stack's. The blank's layer has as many cations as this one. What HSE06 adds to the blank is taken from a blank with eight. No cell was tested for whether bonds still join the silica to the hafnia.", "check_against_measurements": "At this dose the method failed its check. With La, Al and Y, mean shifts from the blank were 0.37 V off, where predicting no shift gives 0.29, though the three came out in the measured order. From the stack with no layer, which wasn't the check's zero, they were 0.20 V off. The measured values were interpolated or scaled from other doses, and the other elements and quantities are unchecked at this one. No measured shift was compared for Rb.", "limits": "There is no silicon channel, gate metal or fixed charge, and the layer was put at the interface by hand. The potentials have no explicit long-range electrostatics. PET-MAD's energies favour large dipoles more than r²SCAN's do, so it probably exaggerates differences between layers. The slab's free faces can set its gap. The melt's height is fixed by an assumed volume for each oxide, which the added thickness mostly repeats.", "note": "This is one small glass. Its step scatters from glass to glass by 0.6 to 1.2 V, depending on the layer, so only the mean of many is a prediction. A state's shares are as the DFT code divides it among the atoms, and another division would give other shares.", "zero_of_the_shifts": "The blank only adds HfO₂ to HfO₂, which should shift nothing, yet its vacuum step lies 0.41 ± 0.05 V from that of the stack with no layer, for an unknown cause. So the zero of these shifts is unsure by about that much, and those from the blank were mostly more negative than the measured ones.", "threshold_shift_of_all_cells_V": {"mean": -2.973, "standard_error": 0.124, "cells": 98, "mean_from_the_stack_with_no_layer": -2.576}, "r2SCAN": {"vacuum_step_hafnia_less_silica_eV": 0.432, "slab_gap_eV": 3.174, "highest_filled_state_shares": {"Si": 0.0, "O": 0.92, "Hf": 0.05, "Rb": 0.03}, "lowest_empty_state_shares": {"Si": 0.15, "O": 0.5, "Hf": 0.02, "Rb": 0.33}, "threshold_shift_V": -1.478, "largest_force_left_eV_per_angstrom": 0.183, "dopants": {"Rb": {"effective_coordination_number": 4.62, "oxygen_bond_angstrom": 2.843, "share_of_its_oxygens_on_Si": 0.68, "share_of_its_oxygens_on_Hf": 0.32}}, "Si_O_Si_bridges": 44, "oxygens_on_one_Si": 8, "O_O_bonds": 0}, "structure_from_the_learned_potentials": {"cell_angstrom": [10.5, 10.5, 31.0], "elements": "Si O O Si Si Si Si O O Si Si O Si O O O O O O Si O O Si O O O O Si O Si O Si O O O O O O Si O O O Si O Si O Si Si O Si O Si Si O O Si O O O O O O O Si O Si O O O O O O O O O Hf Hf Hf O O O Hf O Hf O Hf O Hf Hf Hf O O O Hf O O Hf Hf O O Hf Hf O O O Hf O O Hf O O Hf O O O O O Hf Hf O O Hf O O Hf O O Hf Hf O O O O O O O O O O O Hf O O O Rb O Rb Rb O Rb Rb Rb O Rb Rb O Rb Rb Rb O Rb O", "tags": "000110000011010101110110011001011111011101001111100011011110010010101010121212222212222122112112112121211122111211212122112212222111211211211122111111111111111111", "positions_angstrom": [[0.76, 0.581, 5.992], [4.452, 4.374, 8.158], [8.65, 3.185, 6.882], [3.004, 3.181, 11.988], [0.857, 1.775, 15.338], [4.683, 7.5, 6.692], [5.706, 1.906, 6.085], [0.191, 9.733, 6.699], [2.17, 0.05, 5.34], [8.631, 1.666, 6.292], [8.093, 7.482, 10.804], [4.069, 7.472, 10.716], [9.533, 9.768, 7.842], [0.151, 4.498, 13.762], [4.379, 6.017, 6.079], [9.832, 2.398, 15.088], [1.183, 1.844, 6.918], [7.53, 9.009, 11.069], [1.892, 3.055, 15.146], [8.528, 1.45, 12.558], [5.341, 3.475, 5.82], [5.998, 10.343, 9.331], [6.989, 10.477, 14.933], [3.704, 10.429, 7.595], [3.813, 7.754, 8.048], [5.426, 10.4, 11.874], [9.742, 7.75, 10.616], [9.352, 4.511, 7.485], [2.787, 3.875, 6.182], [1.714, 4.502, 14.382], [4.206, 8.718, 5.702], [9.269, 3.724, 14.277], [10.228, 9.924, 9.287], [6.013, 1.014, 15.543], [8.36, 4.666, 15.147], [7.619, 1.148, 11.197], [7.197, 1.58, 5.542], [0.671, 9.687, 11.743], [3.176, 4.44, 9.194], [7.899, 6.462, 11.974], [8.646, 0.603, 7.535], [3.558, 3.962, 10.675], [1.56, 3.396, 7.129], [2.054, 3.38, 8.674], [3.115, 7.412, 9.493], [2.708, 4.352, 13.051], [0.386, 8.889, 10.37], [1.196, 0.64, 12.473], [1.701, 8.259, 9.69], [7.62, 7.162, 7.84], [9.89, 1.242, 5.299], [4.726, 0.668, 8.625], [6.675, 10.323, 10.807], [10.068, 1.234, 12.288], [8.622, 8.436, 7.838], [4.077, 0.766, 11.608], [7.354, 6.927, 9.425], [3.921, 1.115, 9.983], [7.298, 9.033, 15.424], [9.582, 4.357, 9.081], [0.354, 4.46, 6.85], [8.363, 3.027, 13.021], [4.675, 0.869, 5.365], [4.265, 4.461, 6.534], [2.837, 0.031, 12.287], [3.661, 10.243, 5.97], [2.495, 5.881, 9.222], [8.454, 5.859, 7.256], [2.141, 5.746, 15.219], [5.608, 1.663, 7.702], [4.283, 2.226, 12.365], [6.298, 7.531, 6.954], [2.092, 6.547, 19.969], [6.551, 1.53, 25.698], [7.554, 8.543, 21.886], [5.112, 1.529, 24.173], [3.481, 3.295, 21.567], [10.368, 5.024, 24.168], [6.225, 10.278, 23.886], [8.995, 5.023, 25.637], [3.699, 6.784, 23.693], [10.363, 1.528, 24.17], [10.049, 3.289, 20.039], [5.11, 8.53, 24.178], [3.697, 10.282, 23.69], [7.698, 10.277, 25.271], [8.957, 3.268, 23.685], [3.463, 6.737, 21.534], [7.701, 6.776, 25.271], [7.701, 3.273, 25.269], [7.312, 10.263, 19.971], [1.104, 8.504, 18.169], [3.739, 8.534, 25.65], [0.9, 8.478, 20.051], [5.959, 4.957, 18.116], [8.951, 6.778, 23.686], [3.42, 10.276, 21.53], [8.763, 10.239, 21.55], [1.299, 8.529, 25.698], [7.607, 5.042, 21.554], [2.448, 6.778, 25.275], [8.651, 3.285, 21.535], [6.234, 3.277, 23.877], [2.325, 1.564, 21.88], [4.807, 6.904, 20.022], [0.858, 5.002, 20.514], [0.984, 3.276, 23.878], [6.556, 5.024, 25.698], [0.884, 1.548, 20.458], [4.824, 5.016, 21.918], [4.847, 8.55, 22.06], [2.45, 3.276, 25.272], [7.59, 1.49, 21.886], [4.821, 10.274, 20.027], [0.977, 6.778, 23.885], [10.073, 8.533, 21.956], [0.975, 10.279, 23.884], [8.701, 6.804, 21.506], [2.446, 10.28, 25.274], [8.991, 8.528, 25.641], [2.293, 4.987, 21.928], [6.134, 1.484, 20.498], [3.741, 1.529, 25.647], [3.706, 3.275, 23.689], [6.07, 5.036, 20.029], [6.226, 6.779, 23.887], [1.304, 5.026, 25.698], [10.362, 8.529, 24.17], [5.117, 5.026, 24.174], [10.074, 5.011, 22.064], [4.791, 3.123, 20.036], [10.083, 6.676, 20.032], [8.947, 10.279, 23.684], [7.284, 3.106, 19.961], [4.853, 1.502, 22.056], [6.551, 8.528, 25.701], [10.114, 1.528, 22.031], [2.086, 10.466, 19.963], [1.298, 1.532, 25.699], [10.09, 10.365, 20.025], [6.121, 8.549, 20.488], [2.378, 8.509, 21.566], [3.744, 5.027, 25.643], [8.991, 1.523, 25.644], [3.151, 6.806, 17.515], [7.312, 6.958, 19.899], [4.217, 7.959, 13.174], [9.466, 9.966, 17.437], [7.92, 0.448, 13.702], [10.338, 2.015, 9.684], [0.374, 5.32, 11.068], [8.531, 3.172, 17.607], [1.197, 0.693, 14.133], [3.115, 10.259, 17.478], [3.582, 3.342, 17.605], [0.97, 1.211, 16.797], [9.421, 7.358, 14.021], [5.78, 3.64, 14.496], [7.726, 6.685, 17.152], [2.04, 3.302, 19.975], [6.921, 4.257, 10.332], [1.73, 2.189, 11.794]]}, "structure_after_r2SCAN": {"cell_angstrom": [10.5, 10.5, 31.0], "elements": "Si O O Si Si Si Si O O Si Si O Si O O O O O O Si O O Si O O O O Si O Si O Si O O O O O O Si O O O Si O Si O Si Si O Si O Si Si O O Si O O O O O O O Si O Si O O O O O O O O O Hf Hf Hf O O O Hf O Hf O Hf O Hf Hf Hf O O O Hf O O Hf Hf O O Hf Hf O O O Hf O O Hf O O Hf O O O O O Hf Hf O O Hf O O Hf O O Hf Hf O O O O O O O O O O O Hf O O O Rb O Rb Rb O Rb Rb Rb O Rb Rb O Rb Rb Rb O Rb O", "tags": "000110000011010101110110011001011111011101001111100011011110010010101010121212222212222122112112112121211122111211212122112212222111211211211122111111111111111111", "positions_angstrom": [[0.76, 0.581, 5.992], [4.452, 4.374, 8.158], [8.65, 3.185, 6.882], [2.942, 3.101, 11.971], [0.769, 1.534, 15.316], [4.683, 7.5, 6.692], [5.706, 1.906, 6.085], [0.191, 9.733, 6.699], [2.17, 0.05, 5.34], [8.631, 1.666, 6.292], [8.098, 7.392, 10.779], [4.018, 7.488, 10.729], [9.533, 9.768, 7.842], [-0.078, 4.103, 13.68], [4.379, 6.017, 6.079], [9.7, 2.031, 15.12], [1.183, 1.844, 6.918], [7.464, 8.877, 11.042], [1.65, 2.969, 15.291], [8.486, 1.199, 12.495], [5.341, 3.475, 5.82], [5.95, 10.256, 9.289], [7.152, 10.211, 14.866], [3.704, 10.429, 7.595], [3.813, 7.754, 8.048], [5.395, 10.334, 11.845], [9.72, 7.7, 10.516], [9.352, 4.511, 7.485], [2.787, 3.875, 6.182], [1.433, 4.313, 14.349], [4.206, 8.718, 5.702], [9.09, 3.353, 14.332], [10.22, 9.925, 9.282], [6.349, 0.867, 15.511], [8.224, 4.291, 15.248], [7.61, 0.989, 11.103], [7.197, 1.58, 5.542], [0.657, 9.585, 11.717], [3.176, 4.432, 9.207], [7.987, 6.327, 11.914], [8.646, 0.603, 7.535], [3.509, 3.973, 10.713], [1.56, 3.396, 7.129], [2.054, 3.38, 8.674], [3.099, 7.404, 9.482], [2.552, 4.158, 13.116], [0.361, 8.838, 10.325], [1.169, 0.574, 12.374], [1.676, 8.238, 9.625], [7.62, 7.162, 7.84], [9.89, 1.242, 5.299], [4.726, 0.668, 8.625], [6.62, 10.193, 10.771], [10.043, 1.156, 12.191], [8.622, 8.436, 7.838], [4.07, 0.716, 11.579], [7.334, 6.869, 9.402], [3.952, 1.147, 9.97], [7.387, 8.779, 15.415], [9.582, 4.357, 9.081], [0.354, 4.46, 6.85], [8.172, 2.699, 13.088], [4.675, 0.869, 5.365], [4.265, 4.461, 6.534], [2.806, -0.035, 12.175], [3.661, 10.243, 5.97], [2.498, 5.872, 9.21], [8.454, 5.859, 7.256], [1.639, 5.716, 15.003], [5.608, 1.663, 7.702], [4.227, 2.163, 12.367], [6.298, 7.531, 6.954], [1.415, 5.604, 19.991], [5.858, 0.569, 25.71], [6.877, 7.585, 21.922], [4.42, 0.568, 24.184], [2.843, 2.358, 21.589], [9.676, 4.063, 24.18], [5.532, 9.316, 23.897], [8.303, 4.062, 25.648], [3.007, 5.823, 23.704], [9.67, 0.567, 24.181], [9.422, 2.328, 20.036], [4.418, 7.569, 24.19], [3.005, 9.321, 23.702], [7.006, 9.316, 25.282], [8.265, 2.307, 23.696], [2.798, 5.786, 21.55], [7.008, 5.815, 25.282], [7.009, 2.312, 25.28], [6.656, 9.297, 20.008], [0.325, 7.554, 18.18], [3.047, 7.573, 25.662], [0.204, 7.527, 20.098], [5.473, 4.039, 18.097], [8.258, 5.817, 23.697], [2.761, 9.331, 21.536], [8.09, 9.282, 21.569], [0.606, 7.568, 25.709], [6.938, 4.066, 21.527], [1.756, 5.817, 25.286], [8.002, 2.31, 21.531], [5.541, 2.316, 23.889], [1.662, 0.612, 21.917], [4.148, 5.926, 20.024], [0.211, 4.036, 20.547], [0.292, 2.315, 23.889], [5.864, 4.063, 25.71], [0.247, 0.614, 20.514], [4.153, 4.081, 21.938], [4.16, 7.588, 22.059], [1.757, 2.315, 25.283], [6.912, 0.531, 21.92], [4.161, 9.311, 20.02], [0.285, 5.817, 23.896], [9.4, 7.559, 21.94], [0.283, 9.318, 23.896], [8.029, 5.838, 21.536], [1.753, 9.318, 25.286], [8.299, 7.567, 25.652], [1.624, 4.039, 21.955], [5.5, 0.526, 20.522], [3.048, 0.568, 25.658], [3.014, 2.314, 23.7], [5.444, 4.105, 20.023], [5.533, 5.818, 23.898], [0.612, 4.065, 25.709], [9.67, 7.568, 24.182], [4.425, 4.065, 24.185], [9.394, 4.046, 22.065], [4.194, 2.222, 20.081], [9.404, 5.702, 20.037], [8.255, 9.318, 23.695], [6.679, 2.1, 19.94], [4.178, 0.542, 22.046], [5.859, 7.566, 25.712], [9.427, 0.581, 22.039], [1.429, 9.537, 19.954], [0.606, 0.571, 25.71], [9.442, 9.41, 20.061], [5.461, 7.596, 20.518], [1.7, 7.572, 21.562], [3.052, 4.066, 25.654], [8.299, 0.562, 25.655], [2.535, 5.745, 17.601], [6.664, 6.02, 19.94], [3.364, 7.836, 13.196], [9.29, 9.582, 17.4], [7.992, 0.027, 13.52], [10.27, 2.016, 9.658], [0.32, 5.293, 11.125], [7.791, 2.395, 17.538], [1.224, 0.642, 14.015], [2.497, 9.191, 17.576], [3.194, 2.244, 17.67], [0.978, 0.739, 16.655], [9.219, 6.911, 14.266], [5.558, 3.45, 14.922], [7.985, 6.028, 17.591], [1.425, 2.354, 20.002], [6.902, 4.192, 10.458], [1.7, 2.101, 11.666]]}, "run_times": ["melt and quench of 2 cells with the learned potential PET-MAD, 64 runs (162 atoms): 3,650 to 7,437 s each on 4 vCPUs (AMD EPYC).", "r²SCAN relaxation, 106 runs (162 atoms): 187 to 972 s each on 16 vCPUs (AMD EPYC, Intel Xeon).", "HSE06 single point, 4 runs (162 atoms): 448 to 1,031 s each on 16 vCPUs (AMD EPYC, Intel Xeon).", "r²SCAN relaxation (162 atoms): 435 s on 16 vCPUs (AMD EPYC)."]}